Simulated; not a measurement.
{"material": "A free film of rutile (P4₂/mnm) TiO2 with (110) faces, 6 layers of cations thick, in a 2×1 cell, at its crystal's own lattice, bare, doped with 1 × (2 In for Ti and 1 O vacancy) in the cell", "series": ["A free film of a compound in the phase rutile (P4₂/mnm) with (110) faces, 6 layers of cations thick, in a 2×1 cell, at its crystal's own lattice, bare, doped with 1 × (2 In for the host's cation and 1 O vacancy) in the cell. What changes is the compound.", "A free film of rutile (P4₂/mnm) TiO2 with (110) faces, 6 layers of cations thick, in a 2×1 cell, at its crystal's own lattice, bare, doped with 1 × (a dopant's neutral group) in the cell. What changes is the dopant.", "A free film of TiO2, 6 layers of cations thick, with 4 in each, at its crystal's own lattice, doped with 1 × (2 In for Ti and 1 O vacancy) in the cell. What changes is the phase and its face."], "method": "Plane-wave PAW DFT in VASP 6.6.1, with static nuclei and a 600 eV cutoff, on a neutral periodic film of Ti22In2O47 with 14 Å of vacuum and a dipole correction. It was cut from the crystal's r²SCAN+rVV10 structure (indexed on a cell of 4.584, 4.584 and 2.951 Å at 90.0°, 90.0° and 90.0°), with a face of 5.901 × 6.483 Å at 90.0°. Energies are on a 2×1 k-mesh that is shifted off Γ. Levels are on a 2×2 one with Γ, which can miss a band's edge, and so are HSE06's energies, as differences from r²SCAN+rVV10's. One-shot HSE06 is HSE06's energy and levels on r²SCAN+rVV10's orbitals, without self-consistency. There is no vibrational energy, substrate or electrode. The cell has 24 cation sites, 4 in each layer, so the dopants aren't dilute. At each depth the learned potential PET-MAD, with an electrostatic term of ours, searched their sites and surroundings, from the undoped film's r²SCAN+rVV10 structure. The dopants stay in the named layers of cations, or for an anion beside them, and anything that only balances their charge may lie about a layer further. The middle is only 2 layers under a face's, so it isn't the bulk. It is both central layers, which dopants may share, so the sign of the vacuum's step there can depend on which the search took. r²SCAN+rVV10 relaxed the lowest few, with every atom free and steps from PET-MAD, and the other functionals' values are single points on the lowest that keeps the phase, or failing that the lowest. For the solution energy the undoped film takes up 2 cations of bixbyite In2O3 and gives off 2 cations of rutile TiO2. By our own mark, a doped film keeps its phase if the bonds of the half of its cations that lie furthest from the dopants are, as vectors, within 0.16 Å of the undoped film's on average.", "known_errors": ["r²SCAN+rVV10's segregation energies, against 4 estimated from annealed surfaces (Y in ZrO2 and Al2O3, Ca in MgO and Mg in Al2O3): 143% off on average (our mark is 50%), and 3 are too large in size; 4 of 4 have the right sign. This missed our marks. Their trends across dopants, and the solution energies, are unchecked.", "The crystals' ionisation energies in HSE06, one-shot or self-consistent, against 9 from photoemission on oxides and GaN: 7% off on average (our mark is 10%), and 3 are too large in size; the changes between them are 71% off (mark 50%), and 24 of 27 go the right way. This missed our marks.", "A search with twice the effort, from another seed, found a lower form, by over 0.05 eV a cell, in 3 of 35 of the dopants' depths that keep their phase. The largest gain was 1.05 eV a cell, or 70% of their mean solution energy.", "In PBEsol, Quantum ESPRESSO's energies for each area differ from VASP's by 1.1% on average, in 82 of our bare films.", "On average over the 83 of our bare TiO2 films that had both, one-shot HSE06 differs from self-consistent HSE06 by 1.2% in the energy for each area, -0.04 eV (-0.4%) in the ionisation energy and +0.40 eV (+10.1%) in the gap.", "All these functionals put the anatase, brookite and α-PbO₂-type crystals under rutile, but calorimetry has the first two 27 and 7 meV per cation over it (Ranade et al., 2002), so comparisons of TiO2's phases are biased against rutile.", "A dopant's own empty level may be further off. One-shot gaps are wider than self-consistent ones by 10% in TiO2, 32% in CeO2, and within 5% of them in our other compounds that had both.", "A doped film often has several nearly tied forms, and which is lowest can change the vacuum's step by 1 eV, or as much as its whole size."], "thickness_at_the_crystal's_density_nm": 1.94, "segregation_energy_eV_per_In": {"about": "The film's energy with the dopants there, over that with them in its middle.", "in the top layer": {"r²SCAN+rVV10": -0.515, "r²SCAN": -0.417, "PBEsol": -0.413, "LDA": -0.494, "one-shot HSE06": -0.346, "methods_agree_on_the_sign": "yes"}, "in the second layer": {"r²SCAN+rVV10": -0.161, "r²SCAN": -0.131, "PBEsol": -0.129, "LDA": -0.202, "one-shot HSE06": -0.162, "methods_agree_on_the_sign": "yes"}}, "about_the_edges": "Against the vacuum beside each face. The film's own edges are its last filled and first empty levels, wherever in the film they lie.", "the_undoped_film's_own_edges_eV": {"r²SCAN+rVV10": {"top": {"ionisation_energy": 7.62, "electron_affinity": 5.25}, "bottom": {"ionisation_energy": 7.62, "electron_affinity": 5.26}, "gap": 2.36}, "one-shot HSE06": {"top": {"ionisation_energy": 8.31, "electron_affinity": 4.34}, "bottom": {"ionisation_energy": 8.31, "electron_affinity": 4.35}, "gap": 3.97}}, "about_the_sites": "Coordinations are Hoppe's effective ones, with their weighted bond lengths, and charges are Bader's. A vacancy's place is the undoped film's O site that is left over when the others are paired with the doped film's anions. Those often move so that two or more sites share the vacancy, and another of them, a few Å away, could then as well have been given.", "with_the_dopants": {"in the top layer": {"search": "PET-MAD relaxed 801 starts, of which 0 left the phase, and r²SCAN+rVV10 relaxed 3. Of PET-MAD's starts, 5 came from the forms that like dopants or hosts take. The others ended +0.02 and +0.17 eV from this one.", "r²SCAN+rVV10_change_in_the_bonds_far_from_them_A": 0.01, "that_change_in_each_layer_from_the_top_A": [0.97, 0.11, 0.03, 0.01, 0.01, 0.0], "solution_energy_eV_per_In": {"r²SCAN+rVV10": 0.885, "r²SCAN": 0.892, "PBEsol": 0.845, "LDA": 0.834, "one-shot HSE06": 0.871, "methods_agree_on_the_sign": "yes"}, "change_from_the_undoped_film_in_the_top's_vacuum_over_the_bottom's_eV": {"r²SCAN+rVV10": -0.47, "r²SCAN": -0.47, "PBEsol": -0.43, "LDA": -0.42}, "the_film's_own_edges_eV": {"r²SCAN+rVV10": {"top": {"ionisation_energy": 7.18, "electron_affinity": 4.81}, "bottom": {"ionisation_energy": 7.65, "electron_affinity": 5.28}, "gap": 2.37}, "one-shot HSE06": {"top": {"ionisation_energy": 7.87, "electron_affinity": 3.92}, "bottom": {"ionisation_energy": 8.34, "electron_affinity": 4.39}, "gap": 3.95}}, "r²SCAN+rVV10_sites": [{"what": "In", "depth_under_the_top_layer_A": 0.34, "coordination": 5.0, "bond_A": 2.145, "bader_charge_e": 1.93}, {"what": "In", "depth_under_the_top_layer_A": -0.41, "distances_to_those_before_A": [3.17], "coordination": 5.0, "bond_A": 2.119, "bader_charge_e": 1.95}, {"what": "O vacancy", "depth_under_the_top_layer_A": -0.06, "distances_to_those_before_A": [1.44, 3.03]}]}, "in the second layer": {"search": "PET-MAD relaxed 801 starts, of which 0 left the phase, and r²SCAN+rVV10 relaxed 3. Of PET-MAD's starts, 5 came from the forms that like dopants or hosts take. The others ended +0.13 and +0.32 eV from this one.", "r²SCAN+rVV10_change_in_the_bonds_far_from_them_A": 0.03, "that_change_in_each_layer_from_the_top_A": [0.35, 0.38, 0.09, 0.05, 0.02, 0.01], "solution_energy_eV_per_In": {"r²SCAN+rVV10": 1.239, "r²SCAN": 1.179, "PBEsol": 1.13, "LDA": 1.126, "one-shot HSE06": 1.056, "methods_agree_on_the_sign": "yes"}, "change_from_the_undoped_film_in_the_top's_vacuum_over_the_bottom's_eV": {"r²SCAN+rVV10": -0.35, "r²SCAN": -0.34, "PBEsol": -0.27, "LDA": -0.26}, "the_film's_own_edges_eV": {"r²SCAN+rVV10": {"top": {"ionisation_energy": 7.24, "electron_affinity": 4.93}, "bottom": {"ionisation_energy": 7.58, "electron_affinity": 5.28}, "gap": 2.3}, "one-shot HSE06": {"top": {"ionisation_energy": 7.93, "electron_affinity": 4.01}, "bottom": {"ionisation_energy": 8.28, "electron_affinity": 4.36}, "gap": 3.92}}, "r²SCAN+rVV10_sites": [{"what": "In", "depth_under_the_top_layer_A": 3.15, "coordination": 5.2, "bond_A": 2.099, "bader_charge_e": 2.01}, {"what": "In", "depth_under_the_top_layer_A": 3.6, "distances_to_those_before_A": [3.6], "coordination": 5.8, "bond_A": 2.101, "bader_charge_e": 2.0}, {"what": "O vacancy", "depth_under_the_top_layer_A": 1.57, "distances_to_those_before_A": [3.34, 4.09]}]}, "in the middle": {"search": "PET-MAD relaxed 929 starts, of which 0 left the phase, and r²SCAN+rVV10 relaxed 3. Of PET-MAD's starts, 7 came from the forms that like dopants or hosts take. The others ended +0.14 and +0.26 eV from this one.", "r²SCAN+rVV10_change_in_the_bonds_far_from_them_A": 0.03, "that_change_in_each_layer_from_the_top_A": [0.03, 0.07, 0.32, 0.4, 0.04, 0.02], "solution_energy_eV_per_In": {"r²SCAN+rVV10": 1.401, "r²SCAN": 1.31, "PBEsol": 1.259, "LDA": 1.328, "one-shot HSE06": 1.217, "methods_agree_on_the_sign": "yes"}, "change_from_the_undoped_film_in_the_top's_vacuum_over_the_bottom's_eV": {"r²SCAN+rVV10": -0.23, "r²SCAN": -0.23, "PBEsol": -0.22, "LDA": -0.22}, "the_film's_own_edges_eV": {"r²SCAN+rVV10": {"top": {"ionisation_energy": 7.44, "electron_affinity": 5.3}, "bottom": {"ionisation_energy": 7.68, "electron_affinity": 5.54}, "gap": 2.15}, "one-shot HSE06": {"top": {"ionisation_energy": 8.16, "electron_affinity": 4.38}, "bottom": {"ionisation_energy": 8.4, "electron_affinity": 4.62}, "gap": 3.78}}, "r²SCAN+rVV10_sites": [{"what": "In", "depth_under_the_top_layer_A": 9.95, "coordination": 5.9, "bond_A": 2.152, "bader_charge_e": 2.0}, {"what": "In", "depth_under_the_top_layer_A": 7.05, "distances_to_those_before_A": [4.34], "coordination": 5.3, "bond_A": 2.108, "bader_charge_e": 2.01}, {"what": "O vacancy", "depth_under_the_top_layer_A": 8.79, "distances_to_those_before_A": [4.53, 3.42]}]}}, "r²SCAN+rVV10_structure_with_the_dopants_in_the_top_layer": {"cell_A": [[5.901, 0.0, 0.0], [0.0, 6.483, 0.0], [0.0, 0.0, 33.1]], "fractional_positions": {"O": "0.8988 0.9829 0.7878; 0.4221 0.1085 0.7826; 0.2635 0.7367 0.7584; 0.7447 0.5627 0.7569; 0.1425 0.3257 0.7455; 0.9997 0.9450 0.7084; 0.5195 0.0322 0.7068; 0.5034 0.4962 0.6833; 0.0032 0.5273 0.6822; 0.2448 0.1992 0.6489; 0.7677 0.2007 0.6477; 0.2647 0.8080 0.6461; 0.7473 0.8082 0.6453; 0.0054 0.5025 0.6066; 0.5047 0.4992 0.6064; 0.0067 0.0032 0.5872; 0.5058 0.0151 0.5871; 0.7543 0.7025 0.5477; 0.2574 0.7025 0.5476; 0.7567 0.3105 0.5469; 0.2552 0.3106 0.5469; 0.0059 0.0063 0.5101; 0.5063 0.0052 0.5101; 0.0059 0.5081 0.4869; 0.5061 0.5071 0.4867; 0.2560 0.2015 0.4493; 0.7562 0.2015 0.4493; 0.2561 0.8122 0.4492; 0.7563 0.8122 0.4491; 0.5063 0.5069 0.4100; 0.0063 0.5066 0.4099; 0.0062 0.0072 0.3894; 0.5061 0.0072 0.3893; 0.7562 0.7052 0.3497; 0.2561 0.7052 0.3497; 0.7562 0.3089 0.3497; 0.2562 0.3089 0.3497; 0.0061 0.0071 0.3121; 0.5061 0.0071 0.3121; 0.5062 0.5069 0.2892; 0.0062 0.5069 0.2892; 0.7561 0.8185 0.2477; 0.2561 0.8185 0.2477; 0.7560 0.1952 0.2476; 0.2561 0.1952 0.2476; 0.0061 0.5070 0.2122; 0.5061 0.5070 0.2122", "In": "0.6085 0.8608 0.7600; 0.5131 0.3277 0.7373", "Ti": "0.1332 0.0268 0.7577; 0.0362 0.5779 0.7355; 0.0057 0.9939 0.6525; 0.5067 0.0023 0.6503; 0.7505 0.4988 0.6425; 0.2579 0.4987 0.6420; 0.7574 0.0064 0.5512; 0.2554 0.0063 0.5511; 0.0060 0.5065 0.5437; 0.5060 0.5059 0.5428; 0.5064 0.0063 0.4539; 0.0063 0.0068 0.4536; 0.7574 0.5066 0.4455; 0.2562 0.5066 0.4454; 0.7560 0.0072 0.3546; 0.2562 0.0072 0.3546; 0.5062 0.5071 0.3442; 0.0062 0.5071 0.3441; 0.0060 0.0068 0.2581; 0.5060 0.0068 0.2580; 0.7560 0.5068 0.2442; 0.2561 0.5068 0.2442"}}, "run_times": ["a crystal's r²SCAN+rVV10 relaxation in VASP, with steps from PET-MAD, 2 runs (6 atoms): 218 to 370 s each on 8 vCPUs (AMD EPYC, Intel Xeon).", "a search of the faces with the learned potential PET-MAD, 4 runs (36 to 72 atoms): 146 to 462 s each on 16 vCPUs (AMD EPYC).", "a film's r²SCAN+rVV10 relaxation in VASP, with steps from PET-MAD, 25 runs (36 to 72 atoms): 794 to 5,879 s each on 16 vCPUs (AMD EPYC, Intel Xeon).", "a crystal's r²SCAN+rVV10 relaxation in VASP, with steps from PET-MAD, 2 runs (12 to 24 atoms): 394 to 976 s each on 16 vCPUs (AMD EPYC, Intel Xeon).", "a search of the dopants' sites with the learned potential PET-MAD, 12 runs (71 atoms): 206 to 431 s each on 32 vCPUs (AMD EPYC, Intel Xeon).", "a search of the dopants' sites with the learned potential PET-MAD, 5 runs (71 atoms): 36 to 179 s each on 8 vCPUs (AMD EPYC, Intel Xeon).", "a film's single points in VASP, in r²SCAN+rVV10, r²SCAN, PBEsol and the LDA, with Bader's charges by critic2, 4 runs (71 to 72 atoms): 2,397 to 3,639 s each on 16 vCPUs (AMD EPYC, Intel Xeon).", "a film's one-shot HSE06 single point in VASP, after one in r²SCAN+rVV10, 4 runs (71 to 72 atoms): 2,162 to 4,022 s each on 16 vCPUs (AMD EPYC, Intel Xeon).", "a crystal's single points in VASP, in r²SCAN+rVV10, r²SCAN, PBEsol and the LDA, with Bader's charges by critic2, 2 runs (6 to 12 atoms): 165 to 170 s each on 8 vCPUs (AMD EPYC).", "a crystal's one-shot HSE06 single point in VASP, after one in r²SCAN+rVV10, 2 runs (6 to 12 atoms): 175 to 351 s each on 8 vCPUs (AMD EPYC).", "a crystal's r²SCAN+rVV10 relaxation in VASP, with steps from PET-MAD (40 atoms): 2,114 s on 32 vCPUs (Intel Xeon).", "a crystal's single points in VASP, in r²SCAN+rVV10, r²SCAN, PBEsol and the LDA, with Bader's charges by critic2 (40 atoms): 1,266 s on 32 vCPUs (AMD EPYC).", "a crystal's one-shot HSE06 single point in VASP, after one in r²SCAN+rVV10 (40 atoms): 1,296 s on 16 vCPUs (AMD EPYC)."]}